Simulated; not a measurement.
{"formula": "C14H12O8Zn2", "space_group": "I4_1/a", "property": "effective masses", "method": {"name": "r²SCAN+rVV10 without spin–orbit coupling or phonons, as the bare bands' conductivity masses, averaged over each edge's carriers at 300 K", "program": "The DFT code and BoltzTraP2 26.3.1"}, "notes": ["A carrier's mass is the harmonic mean over directions.", "The distance to the next band is the least at one k-point, among the states within 0.1 eV of the edge.", "Coordinates of k are in the reciprocal axes of the conventional cell.", "The remaining notes are on the crystal's structure and ground state.", "The gap in r²SCAN+rVV10 is typically 20 to 30% too narrow, by our tests."], "caution": "Some of these results are doubtful; see the notes after them.", "values": {"electron_mass_mₑ": 4.9, "electron_masses_by_direction_mₑ": {"in the ab plane": 4.8, "along c": 5.2}, "electron_density_of_states_mass_mₑ": 4.5, "effective_density_of_conduction_states_at_300_K_per_cm3": 2.4e+20, "conduction_bottom_at": "Γ", "distance_to_the_next_conduction_band_eV": 0.0, "hole_mass_mₑ": 4.2, "hole_masses_by_direction_mₑ": {"in the ab plane": 5.3, "along c": 2.9}, "hole_density_of_states_mass_mₑ": 7.4, "effective_density_of_valence_states_at_300_K_per_cm3": 5e+20, "valence_top_at": "near k = (0.18, 0.43, 1)", "distance_to_the_next_valence_band_eV": 0.0}, "structure": {"origin_choice": 2, "cell": {"a": 7.315, "c": 24.635}, "sites": [["Zn", "8e", 0, 0.25, 0.0304], ["H", "16f", 0.0462, 0.0881, 0.4005], ["H", "16f", 0.0747, 0.3447, 0.5269], ["H", "16f", 0.1248, 0.4316, 0.3499], ["C", "8e", 0, 0.25, 0.5531], ["C", "16f", 0.0292, 0.0091, 0.6249], ["C", "16f", 0.106, 0.3844, 0.661], ["C", "16f", 0.2052, 0.0257, 0.305], ["O", "16f", 0.1404, 0.0681, 0.2591], ["O", "16f", 0.1516, 0.4055, 0.1751]], "relaxed_in": "r²SCAN+rVV10", "starting_structure": "a measured one from the Crystallography Open Database"}, "ground_state": {"method": "r²SCAN+rVV10", "program": "dft", "energy_above_hull_meV_per_atom": 132, "magnetic_order": "none"}, "notes_on_the_results": {"on_the_method": {"known_error": "We have no test on bands as narrow as its electrons' and holes', whose masses depend strongly on the functional, and whose real carriers often hop as small polarons."}}, "run_times": {"this_property": ["r²SCAN+rVV10 single point with band energies, 7 runs (72 atoms, 25 k-points): from 8 s (bands at 1 k-point) to 1.8 min (bands at 320 k-points) on 16 vCPUs (AMD EPYC), summing to 5.7 min.", "BoltzTraP2, band interpolation and Boltzmann transport (72 atoms, 11 bands, 395 irreducible k-points): 9 s on 4 vCPUs (AMD EPYC).", "Together these used 92 vCPU-minutes."]}}